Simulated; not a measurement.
{"formula": "Cs3(NH3)4F3", "space_group": "I-43d", "property": "Seebeck coefficient against doping and temperature", "of": {"carriers": "electrons"}, "method": {"name": "Boltzmann equation at a constant relaxation time, on HSE06's bands with spin–orbit coupling, as our own script fitted them to its levels and r²SCAN's", "program": "The DFT code and BoltzTraP2 26.3.1", "known_error": "In our only tests with gaps over 1 eV in r²SCAN, on three oxides and TiCoSb, whose gaps reach 2.2 eV, it fell short of all 14 measured coefficients, typically by a third."}, "notes": ["BoltzTraP2 interpolated the bands from 26 k-points that symmetry leaves distinct, and misses further points near the edges by about 1 meV.", "Each mass is that of one parabolic band with as many electrons and the same conductivity or Seebeck coefficient.", "While one sign of carrier conducts, the coefficient depends on how the relaxation time changes with energy, and not on its length. The second set of values has scattering in proportion to the density of states, which in doped crystals missed measurements by more, nearly always falling short, and sometimes had the wrong sign.", "The highest power factor is sought among the dopings of 10¹⁷ to 10²¹ per cm³ that give the coefficient the carriers' own sign, and leave the Fermi level within 0.5 eV of the gap.", "Doping only moves the Fermi level in the static crystal's bands, which is crude at 10²¹ per cm³. Phonon drag and polarons are left out, and whether the crystal can be so doped or so heated isn't calculated.", "The remaining notes are on the crystal's structure and ground state.", "The gap in r²SCAN is typically 20 to 30% too narrow, by our tests."], "caution": "Some of these results are doubtful; see the notes after them.", "structure": {"cell": {"a": 10.267}, "sites": [["Cs", "12a", 0.375, 0, 0.25], ["N", "16c", 0.0968, 0.0968, 0.0968], ["H", "48e", 0.0195, 0.0591, 0.1471], ["F", "12b", 0.875, 0, 0.25]], "relaxed_in": "r²SCAN", "starting_structure": "a calculated one from the Materials Project"}, "values": {"net_doping_per_cm3": [1e+18, 1e+19, 1e+20, 1e+21], "seebeck_coefficient_microvolt_per_K": {"300 K": [-388, -198, -61, null], "600 K": [-478, -282, -112, null], "900 K": [-531, -334, -153, null]}, "seebeck_coefficient_with_scattering_by_density_of_states_microvolt_per_K": {"300 K": [-339, -157, -39, null], "600 K": [-430, -237, -77, null], "900 K": [-481, -286, -110, null]}, "conductivity_over_relaxation_time_1e18_per_ohm_m_s": {"300 K": [0.063, 0.63, 6.1, null], "600 K": [0.062, 0.62, 6.0, null], "900 K": [0.06, 0.6, 5.8, null]}, "fermi_level_above_the_conduction_band_bottom_eV": {"300 K": [-0.05, 0.02, 0.17, null], "600 K": [-0.16, -0.03, 0.16, null], "900 K": [-0.29, -0.1, 0.14, null]}, "conductivity_mass_in_electron_masses": {"300 K": [0.45, 0.45, 0.46, null], "600 K": [0.46, 0.46, 0.47, null], "900 K": [0.47, 0.47, 0.48, null]}, "seebeck_mass_in_electron_masses": {"300 K": [0.44, 0.44, 0.44, null], "600 K": [0.44, 0.44, 0.44, null], "900 K": [0.44, 0.45, 0.45, null]}, "highest_power_factor_over_relaxation_time_1e10_W_per_m_K2_s": {"300 K": 2.8, "600 K": 7.6, "900 K": 14}, "doping_at_that_power_factor_per_cm3": {"300 K": 3e+19, "600 K": 7e+19, "900 K": 1e+20}, "seebeck_coefficient_at_that_power_factor_microvolt_per_K": {"300 K": -128, "600 K": -136, "900 K": -135}, "gap_of_these_bands_eV": 6.68}, "ground_state": {"method": "r²SCAN", "program": "dft", "energy_above_hull_meV_per_atom": 0, "magnetic_order": "none"}, "notes_on_the_results": {"notes": ["The bands are r²SCAN's, corrected by a fit to HSE06's own levels at 28 k-points. Near the edges the fit misses a point that is left out of it by about 1 meV, on average.", "The bands have a gap of 6.68 eV, against a gap of 5.70 eV in r²SCAN with spin–orbit coupling.", "Within 0.3 eV of their bottom, the conduction bands have minima at Γ (one valley).", "A null Seebeck coefficient at one doping is where the Fermi level would lie over 0.5 eV beyond the gap, which wasn't calculated."]}, "run_times": {"this_property": ["r²SCAN+SOC single point with band energies, 4 runs (44 atoms, 3×3×3 k-mesh): from 11 s (bands at 3 k-points) to 84 s (bands at 28 k-points) on 16 vCPUs, summing to 2.4 min.", "Gaussian-process model of a hybrid's correction to the bands, 3 runs: 1 to 2 s each on 4 vCPUs (AMD EPYC), summing to 5 s.", "HSE06+SOC single point with band energies, 3 runs (44 atoms, 2×2×2 k-mesh, light settings): from 2.8 min (bands at 7 k-points) to 8.7 min (bands at 9 k-points) on 32 vCPUs (Intel Xeon), summing to 15 min.", "BoltzTraP2, band interpolation and Boltzmann transport (44 atoms, 38 bands, 26 irreducible k-points): 6 s on 4 vCPUs (AMD EPYC).", "BoltzTraP2, band interpolation and search for valleys (44 atoms, 38 bands, 26 irreducible k-points): 2 s on 4 vCPUs (AMD EPYC).", "Together these used 8.6 vCPU-hours."]}}